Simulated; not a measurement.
{"formula": "BaGa2(P2O7)2", "space_group": "P-1", "property": "electric field gradients and quadrupole couplings", "method": {"name": "r²SCAN", "program": "dft", "known_error": "In our tests on 74 crystals, 83 quadrupole couplings of various elements lay typically 10% from the measured ones, and within 25% four times in five, though small ones can be far off."}, "notes": ["The gradients are for atoms at rest. Vzz is the tensor's principal value of largest size. A coupling is the size of eQVzz/h, for the isotope's tabulated quadrupole moment Q (Stone, IAEA, INDC(NDS)-0833, 2021). A site's number counts its element's sites in the structure's order.", "The remaining notes are on the crystal's structure and ground state.", "The gap in r²SCAN is typically 20 to 30% too narrow, by our tests."], "structure": {"cell": {"a": 6.104, "b": 6.173, "c": 7.823, "alpha": 96.6, "beta": 101.47, "gamma": 105.29}, "sites": [["Ba", "1a", 0, 0, 0], ["Ga", "2i", 0.3752, 0.6915, 0.2285], ["P", "2i", 0.1827, 0.4641, 0.8071], ["P", "2i", 0.4813, 0.2451, 0.3361], ["O", "2i", 0.0678, 0.6828, 0.2672], ["O", "2i", 0.2157, 0.6416, 0.9695], ["O", "2i", 0.2574, 0.6038, 0.6573], ["O", "2i", 0.3134, 0.3637, 0.2401], ["O", "2i", 0.3338, 0.3047, 0.841], ["O", "2i", 0.4316, 0.0159, 0.2172], ["O", "2i", 0.4672, 0.232, 0.5233]], "relaxed_in": "r²SCAN", "starting_structure": "a guess, made by putting other elements into another crystal's structure, and relaxing or resizing it with learned potentials"}, "values": {"sites": {"Ba": {"Vzz_1e21_V_per_m2": 14.3, "asymmetry": 0.65, "isotope": "137Ba", "quadrupole_coupling_size_MHz": 81.5, "highest_NQR_line_MHz": 43.5}, "Ga": {"Vzz_1e21_V_per_m2": -1.36, "asymmetry": 0.69, "Vzz_axis": "at 83° to its shortest bond (to O)", "isotope": "69Ga", "quadrupole_coupling_size_MHz": 5.6, "highest_NQR_line_MHz": 3.01}, "P1": {"Vzz_1e21_V_per_m2": 4.36, "asymmetry": 0.12}, "P2": {"Vzz_1e21_V_per_m2": 4.91, "asymmetry": 0.4}, "O1": {"Vzz_1e21_V_per_m2": 10.2, "asymmetry": 0.05, "isotope": "17O", "quadrupole_coupling_size_MHz": 6.33, "highest_NQR_line_MHz": 1.9}, "O2": {"Vzz_1e21_V_per_m2": 9.84, "asymmetry": 0.48, "isotope": "17O", "quadrupole_coupling_size_MHz": 6.09, "highest_NQR_line_MHz": 1.76}, "O3": {"Vzz_1e21_V_per_m2": 12.8, "asymmetry": 0.53, "isotope": "17O", "quadrupole_coupling_size_MHz": 7.92, "highest_NQR_line_MHz": 2.27}, "O4": {"Vzz_1e21_V_per_m2": 9.66, "asymmetry": 0.55, "isotope": "17O", "quadrupole_coupling_size_MHz": 5.98, "highest_NQR_line_MHz": 1.7}, "O5": {"Vzz_1e21_V_per_m2": 9.64, "asymmetry": 0.68, "isotope": "17O", "quadrupole_coupling_size_MHz": 5.97, "highest_NQR_line_MHz": 1.66}, "O6": {"Vzz_1e21_V_per_m2": 10.4, "asymmetry": 0.05, "isotope": "17O", "quadrupole_coupling_size_MHz": 6.43, "highest_NQR_line_MHz": 1.93}, "O7": {"Vzz_1e21_V_per_m2": 11.0, "asymmetry": 0.23, "isotope": "17O", "quadrupole_coupling_size_MHz": 6.79, "highest_NQR_line_MHz": 2.02}}}, "ground_state": {"method": "r²SCAN", "program": "dft", "energy_above_hull_meV_per_atom": 0, "magnetic_order": "none"}, "notes_on_the_results": {"notes": ["By Löwdin's projections, Ga's p orbital along the axis of Vzz holds 0.42 electrons, and the two across it 0.41 each on average. These counts move charge from anions to cations, so they compare only between sites with like neighbours, and to about 0.03 electron. In our tests an imbalance of under 0.2 electron followed the gradient poorly."]}, "run_times": {"this_property": ["r²SCAN single point with electric field gradients (21 atoms, 144 k-points): 10 s on 16 vCPUs (AMD EPYC).", "r²SCAN single point (21 atoms, 144 k-points): 19 s on 16 vCPUs (AMD EPYC).", "Together these used 7.7 vCPU-minutes."]}}